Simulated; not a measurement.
{"formula": "Ta5Nb5Mo2", "space_group": "C2/m", "property": "electric field gradients and quadrupole couplings", "method": {"name": "r²SCAN", "program": "dft", "known_error": "In our tests on 74 crystals, 83 quadrupole couplings of various elements lay typically 10% from the measured ones, and within 25% four times in five, though small ones can be far off."}, "notes": ["The gradients are for atoms at rest. Vzz is the tensor's principal value of largest size. A coupling is the size of eQVzz/h, for the isotope's tabulated quadrupole moment Q (Stone, IAEA, INDC(NDS)-0833, 2021). A site's number counts its element's sites in the structure's order.", "Spin–orbit coupling is left out, which can move the gradients at and beside Ta. In our tests it moved some heavy elements' by next to nothing, and Bi's in Bi₂Se₃ by over half."], "caution": "Some of these results are doubtful; see the notes after them.", "structure": {"cell": {"a": 13.818, "b": 4.648, "c": 7.974, "beta": 124.62}, "sites": [["Ta", "2a", 0, 0, 0], ["Ta", "4i", 0.0847, 0, 0.7444], ["Ta", "4i", 0.2502, 0, 0.2546], ["Nb", "2d", 0, 0.5, 0.5], ["Nb", "4i", 0.3382, 0, 0.0031], ["Nb", "4i", 0.4112, 0, 0.7396], ["Mo", "4i", 0.1665, 0, 0.4991]], "relaxed_in": "r²SCAN", "starting_structure": "a calculated one from the Alexandria database"}, "values": {"sites": {"Ta1": {"Vzz_1e21_V_per_m2": -4.96, "asymmetry": 0.06, "isotope": "181Ta", "quadrupole_coupling_size_MHz": 380, "highest_NQR_line_MHz": 81.4}, "Ta2": {"Vzz_1e21_V_per_m2": 4.01, "asymmetry": 0.91, "isotope": "181Ta", "quadrupole_coupling_size_MHz": 307, "highest_NQR_line_MHz": 60.0}, "Ta3": {"Vzz_1e21_V_per_m2": 1.57, "asymmetry": 0.18, "isotope": "181Ta", "quadrupole_coupling_size_MHz": 120, "highest_NQR_line_MHz": 25.7}, "Nb1": {"Vzz_1e21_V_per_m2": 2.36, "asymmetry": 0.6, "Vzz_axis": "towards a neighbouring Nb", "isotope": "93Nb", "quadrupole_coupling_size_MHz": 18.3, "highest_NQR_line_MHz": 2.95}, "Nb2": {"Vzz_1e21_V_per_m2": -1.57, "asymmetry": 0.38, "Vzz_axis": "along b", "isotope": "93Nb", "quadrupole_coupling_size_MHz": 12.1, "highest_NQR_line_MHz": 2.0}, "Nb3": {"Vzz_1e21_V_per_m2": 2.58, "asymmetry": 0.97, "isotope": "93Nb", "quadrupole_coupling_size_MHz": 19.9, "highest_NQR_line_MHz": 3.05}, "Mo": {"Vzz_1e21_V_per_m2": -0.99, "asymmetry": 0.51, "isotope": "95Mo", "quadrupole_coupling_size_MHz": 0.525, "highest_NQR_line_MHz": 0.15}}}, "ground_state": {"method": "r²SCAN", "program": "dft", "energy_above_hull_meV_per_atom": 31, "magnetic_order": "none"}, "notes_on_the_results": {"notes": ["By Löwdin's projections, Nb1's d orbitals hold 4.42 electrons, and dxy + dx²−y² − (dxz + dyz)/2 − dz² is +0.01, with z along the axis of Vzz; Nb2's d orbitals hold 4.41 electrons, and dxy + dx²−y² − (dxz + dyz)/2 − dz² is −0.01, with z along the axis of Vzz; Nb3's d orbitals hold 4.37 electrons, and dxy + dx²−y² − (dxz + dyz)/2 − dz² is −0.05, with z along the axis of Vzz. These counts move charge from anions to cations, so they compare only between sites with like neighbours, and to about 0.03 electron. A positive imbalance makes Vzz more positive, but uneven p orbitals, which aren't counted, often outweigh it.", "At Ta1, Ta2, Ta3 and Mo, a coarser mesh of k-points may change the gradient by up to a quarter, or by 0.04 × 10²¹ V/m² where it is small.", "Where the asymmetry is near 1, Vzz's sign and axis say little."]}, "run_times": {"this_property": ["r²SCAN single point with electric field gradients, 2 runs (12 atoms): 12 s (480 k-points) and 19 s (864 k-points) on 16 vCPUs (AMD EPYC).", "r²SCAN single point (12 atoms, 480 k-points): 22 s on 16 vCPUs (AMD EPYC).", "Together these used 14 vCPU-minutes."]}}